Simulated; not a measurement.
{"fragment": "SiF2N(CH3)2", "formula": "SiC2H6NF2", "face": "NiSi₂(111)", "about": "Part of a network of reactions for the thermal atomic layer deposition of NiSi2 on itself. The slab was cut from the crystal at rev-vdW-DF2's lattice (a = 5.437 Å), and is 10.9 Å thick, with its lowest 50% of atoms held and Si outermost. In rev-vdW-DF2 it had the lowest surface energy of 18 endings of 9 low-index faces that aren't polar, each in its smallest cell, at chemical potentials midway between those of the film's equilibria with its two neighbouring solids. In rev-vdW-DF2's tests of this slab with Cl, CO and an adatom, a finer k-mesh than the energies' moved an energy of adsorption by up to 0.02 eV (2.5%), a wider cell (where the site was the same) by 0.009 eV (1.1%), and more held layers by 0.01 eV (1.2%), where the percentages are of those energies' mean size.", "method": "Plane-wave PAW DFT. rev-vdW-DF2 made the structures and vibrations, from starts that learned potentials proposed, and r²SCAN+rVV10, optB88-vdW and RPBE are single points on those structures. optB88-vdW is close kin to rev-vdW-DF2, so their agreement shows little, and RPBE has no dispersion, so it binds large fragments too weakly. A star marks what is adsorbed. Each fragment is alone in its cell on a clean face, where a film that grows is crowded and rough. Energies are electronic, with no zero-point energy unless they say so. The slab is Ni36Si72, with its lowest 54 atoms held, in a cell of 1.15 nm² by 27.5 Å, with a dipole correction. Its k-mesh is 2×2 shifted for structures and 3×3 shifted for energies, which are extrapolated from a Gaussian smearing of 0.2 eV. Each energy had a search for lower electronic states. rev-vdW-DF2's also tested for a magnet, and the other methods have spin only where it found one. Free molecules and solids were relaxed in rev-vdW-DF2 too, in cells and meshes of their own, and each method has one cutoff for them and the slab. Atoms count as bonded within 1.22 times the sum of their covalent radii plus 0.1 Å, and hollows of different stacking aren't told apart. Wavenumbers are with the slab held still, so by the reduced mass the stretch of a bond to one of its atoms is too low, by up to about half where that atom is much the lighter.", "search": "The learned potential PET-MAD relaxed 112 starts, which were made by docking it at random sites. It then tried 96 changes to the lowest. Another learned potential relaxed 144 more starts. DFT relaxed 4 of the proposed structures.", "known_errors": ["Against 9 binding energies of H, O and small molecules on Ru, Rh and Ir, derived from measurements, the mean absolute error was 0.33 eV (29% of the mean size) in rev-vdW-DF2, 0.49 (43%) in r²SCAN+rVV10, 0.33 (29%) in optB88-vdW and 0.29 (25%) in RPBE. In rev-vdW-DF2, all of them were too strong. RPBE's error is mostly that of NH₃ and two alkanes, which it binds too weakly or not at all. In rev-vdW-DF2, 7 differences between them of over 0.2 eV (0.61 on average) were 25% off, and 100% had the right sign. So rev-vdW-DF2 missed our pass mark (0.2 eV and 25%, with differences under 50% off and 85% right in sign). Trends between faces are barely tested. No measured case had a halogen, a precursor or a large ligand, or was on Mo or a compound.", "A random 75 early fragments were searched again, about three times as hard and from another seed. In rev-vdW-DF2 that found a state over 0.1 eV lower (3% of a mean formation energy) in 6 of them, by at most 0.8 eV. The larger ones among them had had about 50 to 65 starts on PET-MAD, where later ones have 112."], "first_starts_that_became_something_else_on_PET-MAD": {"SiFN(CH3)2* + F*": 9, "N(CH3)2* + SiF2*": 1}, "formation_energy_eV": {"reaction": "2 CH4(g) + NH3(g) + SiH4(g) + 2 HF(g) → SiF2N(CH3)2* + 5.5 H2(g)", "rev-vdW-DF2": -2.01, "r²SCAN+rVV10": -2.1, "optB88-vdW": -2.2, "RPBE": -0.2, "range": "2.00 eV, 123% of their mean size (0.19 eV without RPBE)", "signs": "agree"}, "in_rev-vdW-DF2": {"bonded": "N to 1 Si; Si to 1 Si", "bonds_to_the_slab_Å": {"N5–Si(s)": [2.0], "Si10–Si(s)": [2.34]}, "own_bonds_Å": {"C1–N5": 1.5, "N5–C6": 1.5, "N5–Si10": 1.91, "Si10–F11": 1.61, "Si10–F12": 1.61}, "bader_charge_e": -0.46, "bader_charges_e": {"C1": 0.26, "N5": -1.48, "C6": 0.27, "Si10": 1.99, "F11": -0.86, "F12": -0.85}, "work_function_eV": {"clean": 4.74, "with_it": 4.28}, "largest_move_of_a_slab_atom_Å": 0.13, "wavenumbers_cm-1": "37 81 92 133 153 197 213 233 253 268 298 323 332 401 505 520 800 844 854 976 1077 1088 1150 1194 1387 1413 1422 1425 1443 1447 2942 2943 3019 3021 3029 3052", "poses_and_their_eV_above_it_on_the_structures_mesh": [["N to 1 Si; Si to 1 Si", 0.0], ["Si to 1 Si", 0.1]], "structure_Å": "C1 0.00 0.00 2.57; H2 -0.59 -0.93 2.49; H3 0.21 0.23 3.62; H4 0.95 -0.13 2.03; N5 -0.79 1.12 1.96; C6 -2.09 1.21 2.71; H7 -2.64 0.26 2.56; H8 -1.89 1.36 3.78; H9 -2.70 2.03 2.32; Si10 0.20 2.75 2.02; F11 1.51 2.32 2.85; F12 -0.69 3.57 3.09; Si(s) -1.09 0.66 0.04; Si(s) 0.72 3.87 0.03"}, "run_times": ["a search for a fragment's poses with the learned potential PET-MAD (120 atoms): 791 s on 16 vCPUs (AMD EPYC).", "relaxations with a learned potential, and not DFT (120 atoms): 28 s on one shared H100.", "rev-vdW-DF2 relaxation of a slab, 5 runs (108 to 120 atoms): 33 to 200 s each on 16 vCPUs (AMD EPYC, Intel Xeon).", "rev-vdW-DF2 single point on a slab, with a search for lower electronic states, 4 runs (108 to 120 atoms): 26 to 352 s each on 16 vCPUs (AMD EPYC).", "r²SCAN+rVV10 single point on a slab, with a search for lower electronic states, 2 runs (108 to 120 atoms): 128 to 173 s each on 16 vCPUs (AMD EPYC).", "optB88-vdW single point on a slab, with a search for lower electronic states, 2 runs (108 to 120 atoms): 47 to 301 s each on 16 vCPUs (AMD EPYC, Intel Xeon).", "RPBE single point on a slab, with a search for lower electronic states, 2 runs (108 to 120 atoms): 45 to 186 s each on 16 vCPUs (AMD EPYC, Intel Xeon).", "rev-vdW-DF2 force constants of an adsorbate by finite differences in the DFT code, 2 runs (120 atoms): 846 to 1,003 s each on 16 vCPUs (Intel Xeon)."]}